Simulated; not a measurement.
{"formula": "SrGa2As2O7", "space_group": "R32", "property": "point defect", "of": {"defect": "N on O's site", "site": ["O", "18f", 0.0209, 0.4006, 0.9353]}, "method": {"name": "r²SCAN supercell at one k-point, searched from several starting structures in PBEsol, corrected for its size, and set against HSE06's band edges", "program": "VASP 6.6.1, with our DFT code for the band edges and the permittivity, and pydefect 0.10.1 for the correction", "known_error": "Twenty-four acceptors' levels were 0.26 eV from measured ones on average, and mostly too deep; formation energies were 0.5 eV off for Schottky and Frenkel pairs, nearly all in halides, and a like calculation of neutral oxygen vacancies was 0.8 eV off."}, "notes": ["Only the nearest neighbours are listed, so longer bonds may be left out.", "The remaining notes are on the crystal's structure and ground state.", "The gap in r²SCAN is typically 20 to 30% too narrow, by our tests."], "caution": "Some of these results are doubtful; see the notes after them.", "values": {"stable_charges": null, "transition_levels": null, "formation_energy_with_fermi_level_at_valence_band_top_eV": null, "formation_energy_with_fermi_level_in_mid_gap_eV": null}, "structure": {"cell": {"a": 5.26, "c": 24.33}, "sites": [["Sr", "3a", 0, 0, 0], ["Ga", "6c", 0, 0, 0.4275], ["As", "6c", 0, 0, 0.231], ["O", "3b", 0, 0, 0.5], ["O", "18f", 0.0209, 0.4006, 0.9353]], "relaxed_in": "r²SCAN", "starting_structure": "a calculated one from the Open Quantum Materials Database"}, "ground_state": {"method": "r²SCAN", "program": "our DFT code", "energy_above_hull_meV_per_atom": 10, "magnetic_order": "none"}, "notes_on_the_results": {"notes": ["The perfect crystal gains by a distortion that a defect or a carrier set off in another calculation, so it is probably unstable at 0 K, and these numbers are for the undistorted form.", "Charges from +3 to −1 were calculated, in a supercell of 48 atoms whose images lie 10.1 Å apart. There, at one mean-value k-point, away from Γ, VASP relaxed 15 defect structures with PBEsol, and then, with r²SCAN, the best at each charge that the defect held. A relaxation stops, often at its first step in the second functional, once it is predicted to gain under 4 meV more in the first or 8 meV in the second, and that gain is counted. One that runs out of steps may have up to 50 meV left. The size correction (after Kumagai and Oba) uses a static permittivity of 5.5 to 11.3 by axis. Of two sites it is on the one that is lowest at a charge of −1, by 0.77 eV in PBEsol. Its other charges were started only there, and on another site its levels may differ.", "The band edges are HSE06's, by our DFT code, 5.4 eV apart. Aligned by the mean electrostatic potential, HSE06's valence-band top lies 0.53 eV below r²SCAN's, and its conduction-band bottom 0.37 eV above r²SCAN's, whose gap is 4.48 eV with the supercell's settings. Unless it is said below, a deep level stays put while those edges move, so its depth changes by that edge's shift.", "The defect's levels aren't settled, since at a charge of +3 and +2 the whole cell rearranged. Started from the same rearrangement, the perfect supercell gains nothing that matters in PBEsol, so the rearrangement is the defect's own, and reaches too far for this cell.", "The study goes on without counting those runs of the defect, so none of the numbers below is settled. That leaves no calculated state at a charge of +3 and +2, though one there may be stable. It may lie far lower, so any formation energy below may be far too high, and any charge beyond those that were calculated is a guess. As the Fermi level rises through the gap, the defect's charge goes from +1 to 0, then −1. (+1/0) isn't settled: it comes out 0.48 eV above the valence-band top and 4.90 eV below the conduction-band bottom, but would move towards the trapped hole's level by as much as that one is too deep. The crossing (+1/−1) doesn't depend on that, and lies 1.48 eV above the valence-band top. (0/−1) lies 2.48 eV above the valence-band top and 2.90 eV below the conduction-band bottom: its hole traps itself on and around one N (one with 1 As, 1 Ga and 1 Sr neighbours). That comes from the closed shell's own orbital, counted from the band edge, which avoids the self-interaction that spreads such a carrier. This level moves with that edge, so HSE06's shift is no part of its depth. A missing state could only deepen the acceptor level.", "At a charge of −1, it has 1 As at 1.76 Å, 1 Ga at 1.84 Å and 1 Sr at 2.51 Å, where O had 1 As at 1.79 Å, 1 Ga at 1.86 Å and 1 Sr at 2.59 Å. At a charge of +1, it has 1 As at 1.66 Å, 1 Ga at 1.91 Å and 1 Sr at 2.77 Å, where O had 1 As at 1.79 Å, 1 Ga at 1.86 Å and 1 Sr at 2.59 Å, and lies 0.5 Å off the site. At a charge of 0 the defect has the trapped hole. 36% of its orbital is on one N, with 29% on one As and 23% in all on two O nearby. The N's bond to As, of 1.76 Å, shortens by 0.03 Å, its bond to Ga, of 1.84 Å, lengthens by 0.03 Å, and its bond to Sr, of 2.51 Å, lengthens by 0.09 Å.", "Formation energy, not settled: 2.53 eV with the Fermi level in mid-gap (2.26 eV at the valence-band top and −0.16 eV at the conduction-band bottom), under the conditions of growth that favour the defect most, with chemical potentials, counted from the elements at 0 K, of −1.03 eV for N and −2.14 eV for O, in equilibrium with elemental As, N₂ gas at 1000 K and 1 bar, solid SrAs₂O₄ (structure by analogy) and solid Sr₃(AsO₄)₂ from the Materials Project. Where the energy is below zero, the defect would form until it had moved the Fermi level. These energies put the crystal 10 meV per atom above its competing phases of other formulas, which is within the functional's error, so it is taken as level with them, which narrows the chemical potentials' range or fixes them.", "At a charge of 0 the defect can capture an electron from the conduction-band bottom, which frees 2.90 eV. Its luminescence isn't settled, since its levels aren't, so these numbers are only for information. The atoms then move, by 5.2 amu^½ Å in mass-weighted distance, and give 1.15 eV to phonons, so the emission peaks at 1.75 eV. Of that relaxation, 0.48 eV is the correction for the cell's size, mostly for the ions' polarisation beyond it. The motion and its forces are only those within the cell. By the forces that set off that motion, the phonons' mean energy is 60 meV, and so the Huang–Rhys factor is 19. That makes the band 0.62 eV wide at half its height in the cold, and 0.68 eV at 300 K. The two states' parabolas cross 0.66 eV up, which is the classical barrier to capture without light. Any error in HSE06's gap passes into these energies.", "At a charge of +3, +2 and +1 at least one starting structure didn't settle, or rearranged the whole cell, and is left out.", "These further numbers aren't settled. States at a charge of +3 and +2 aren't counted, since the whole cell rearranged. If they are counted, then by r²SCAN's own states, at +3, +2, +1, 0 and −1, without the trapped one, (+3/0) lies 1.12 eV above the valence-band top, and the uncounted state at a charge of +2 misses being stable by 0.89 eV."]}, "run_times": {"this_property": ["Our DFT code, r²SCAN single point (12 atoms, 49 k-points): 8 s on 4 vCPUs (AMD EPYC).", "Our DFT code, HSE06 single point with band energies (12 atoms, 36 k-points, bands at 2 k-points): 37 s on 16 vCPUs (AMD EPYC).", "Our DFT code, r²SCAN single point with band energies (12 atoms, 108 k-points, bands at 4 k-points): 11 s on 4 vCPUs (AMD EPYC).", "Our DFT code, r²SCAN DFPT Γ-point phonons, permittivity and Born charges with their ground state (12 atoms, 49 k-points, further k-points of its own for the field's response): 16 s on 16 vCPUs (AMD EPYC).", "pydefect, finite-size charge corrections, 22 runs: 2 to 4 s each on 4 vCPUs (AMD EPYC), summing to 65 s.", "Its runs, timed or not, include those on the perfect crystal, and any on an element, but not those behind its hull of competing phases."]}}